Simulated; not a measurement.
{"material": "P6/mmm LaGa₂(10-11) on Cmc2₁ WP₂(111)", "family": "joints between two conductors", "design": {"substrate": "WP2", "film": "LaGa2", "fit": 1}, "method": "One abrupt interface between two stoichiometric slabs in vacuum, at 0 K, with the film strained to the substrate. Indices are on the axes of each space group's standard setting. Each crystal was relaxed beforehand in r²SCAN+rVV10 in VASP. The learned potential PET-MAD ranked its faces and endings, and with D3 chose the arrangement, and but for magnetic metals and some other magnets set the film's thinning and inner displacements and each slab's far face, which DFT holds as they are. r²SCAN+rVV10 in our DFT code (PAW, 480 eV, dipole correction) relaxed up to 6 Å on each side of the interface, and the same atoms of each slab alone, for up to three pairs of endings. The values are those of the pair with the highest work of separation less the cost of its two cuts, which is the potential's less what the bare slabs gain in DFT.", "check_against_measurements": {"summary": "The works were compared with published values for 30 pairs. The 6 pairs of solid elements, whose values rest on estimated surface energies, were 0.27 J/m² off (root mean square), but the 24 of a metal on a carbide, nitride or boride, mostly measured as liquid drops and then raised by 28% (the median by which the solid metals' calculated surface energies exceed their liquids' measured surface tensions), were 1.3 J/m² too high on average, and their differences hardly beat predicting none (1.15 against 1.26 J/m²). The work functions of 41 faces, nearly all of elements, were 0.31 eV off, and 0.11 eV too low on average. Works between other compounds, and the distance, are unchecked. About a fifth of the library was added after this comparison: most of its magnets, ordered alloys and semimetals, every crystal of over 24 atoms, and those with Pr, Nd or a noble gas.", "properties": {"work of separation": {"bar": "missed, with an error in a change of 1.18 J/m², against a bar of 0.45 and 1.44 for predicting no change", "least_change_taken_as_resolved": "1.45 J/m²"}, "contact potential": {"bar": "missed, with an error in a change of 0.41 eV, against a bar of 0.30 and 0.82 for predicting no change", "least_change_taken_as_resolved": "0.45 eV"}}}, "warnings": ["Nothing tests how far the two crystals would react in time, or whether this interface could be grown. Other faces, endings or oxygen contents can give very different values."], "substrate": {"formula": "WP2", "space_group": "Cmc2_1", "lattice_lengths_A": [3.172, 11.144, 4.972], "face": "(111)", "cells_in_the_ending": 1, "outer_planes_before_relaxing": "P, W at 0.4 Å, WP₂ at 1.1 Å, P at 1.4 Å", "on_the_relaxed_bare_face": "each element's outermost atom lies at a depth of 0.0 Å for P and 0.7 Å for W", "bare_work_function_eV": 4.63}, "film": {"formula": "LaGa2", "space_group": "P6/mmm", "lattice_lengths_A": [4.283, 4.283, 4.457], "face": "(10-11)", "cells_in_the_ending": 1, "outer_planes_before_relaxing": "Ga, La at 0.5 Å, Ga at 1.0 Å, Ga at 2.9 Å", "on_the_relaxed_bare_face": "each element's outermost atom lies at a depth of 0.0 Å for Ga and 0.3 Å for La", "note": "The lattice lengths are the unstrained crystal's, and the bare levels the strained film's.", "bare_work_function_eV": 3.71}, "fit": "4 cells of LaGa₂(10-11) on 3 of WP₂(111), with [01-1-1] along [3-1-2], in 101.4 Å² and 150 atoms; the film is strained by +2.3% and −0.3% in the plane and −0.5% along its normal", "values": {"work_of_separation_J_per_m2": 2.32, "shortest_distance_across_A": 2.29, "contact_potential_eV": -0.92}, "standard_errors": {}, "definitions": {"work_of_separation_J_per_m2": "The energy to part the interface into two relaxed slabs, with the film still strained.", "shortest_distance_across_A": "The shortest distance between an atom of the substrate and one of the film.", "contact_potential_eV": "The film's work function less the substrate's, on the bare faces that join."}, "search": ["the learned potential PET-MAD, with D3's dispersion, relaxed 32 placings, and has a work of separation of 2.51 J/m² for this one", "WP₂ ends, before relaxing and in one cell of its face, in P, W at 0.4 Å, WP₂ at 1.1 Å, P at 1.4 Å", "LaGa₂ ends, before relaxing and in one cell of its face, in Ga, La at 0.5 Å, Ga at 1.0 Å, Ga at 2.9 Å"], "other_endings": [], "bonding": "shortest distance across 2.29 Å (Ga–P, the film's atom first); contacts within 1.17 times their covalent radii and 0.7 Å of both atoms' shortest: Ga–P 2.0 per nm² at 2.29–2.36 Å, Ga–W 6.9 per nm² at 2.68–3.03 Å, La–P 7.9 per nm² at 2.76–3.39 Å, La–W 2.0 per nm² at 3.31–3.38 Å", "structure": {"cell_A": [[6.661, 5.833, 0.0], [-10.719, 5.833, 0.0], [0.0, 0.0, 38.4]], "symbols": "P W P P W P P W P P W P P W P P W P P W P P W P P W P P W P P W P P W P P W P P W P P W P P W P P W P P W P P W P P W P P W P P W P P W P P W P P W P P W P P W P P W P P W P P W P Ga La Ga Ga La Ga Ga La Ga Ga La Ga Ga La Ga Ga La Ga Ga La Ga Ga La Ga Ga La Ga Ga La Ga Ga La Ga Ga La Ga Ga La Ga Ga La Ga Ga La Ga Ga La Ga Ga La Ga Ga La Ga Ga La Ga Ga La Ga", "substrate_atoms": 90, "positions_from_the_learned_potential_A": [[-3.42, 9.42, 6.66], [-8.57, 5.48, 7.03], [1.0, 6.7, 6.85], [-1.94, 7.83, 6.95], [0.21, 8.87, 7.68], [-6.3, 5.47, 7.84], [-9.25, 5.18, 9.21], [-1.83, 7.07, 9.39], [-4.05, 8.23, 9.41], [-1.18, 9.44, 9.65], [-5.65, 4.63, 10.21], [0.33, 7.08, 10.57], [-2.59, 6.73, 11.75], [-1.0, 8.63, 11.99], [-3.21, 9.8, 12.0], [-6.97, 5.17, 12.23], [-4.79, 6.21, 12.8], [1.18, 8.65, 13.17], [-1.73, 8.33, 14.35], [-6.81, 4.36, 14.57], [-8.99, 5.57, 14.59], [-0.34, 6.77, 14.84], [-3.92, 7.78, 15.38], [-3.75, 10.25, 15.72], [-0.84, 9.88, 17.03], [-0.14, 5.98, 17.15], [-2.33, 7.19, 17.29], [0.56, 8.29, 17.57], [-3.14, 9.41, 17.86], [-3.94, 5.97, 18.3], [1.51, 3.59, 6.66], [3.01, 5.48, 7.03], [-4.79, 6.7, 6.85], [-7.74, 7.83, 6.95], [-5.58, 8.87, 7.68], [5.29, 5.47, 7.84], [2.34, 5.18, 9.21], [-7.62, 7.07, 9.39], [0.88, 2.4, 9.41], [3.75, 3.61, 9.65], [-4.78, 10.47, 10.21], [-5.46, 7.08, 10.57], [-8.38, 6.73, 11.75], [-6.79, 8.63, 11.99], [1.72, 3.97, 12.0], [4.61, 5.17, 12.23], [0.13, 0.38, 12.8], [-4.61, 8.66, 13.17], [-7.53, 8.34, 14.34], [4.79, 4.38, 14.58], [2.59, 5.58, 14.6], [-6.14, 6.76, 14.79], [0.99, 1.96, 15.39], [1.17, 4.4, 15.72], [4.06, 4.04, 17.01], [-5.94, 5.97, 17.01], [-8.1, 7.14, 17.28], [-5.25, 8.27, 17.39], [1.81, 3.56, 17.88], [-9.56, 5.9, 18.29], [-4.29, 3.59, 6.66], [-2.78, 5.48, 7.03], [0.13, 0.86, 6.85], [-2.81, 1.99, 6.95], [-0.66, 3.04, 7.68], [-0.5, 5.47, 7.84], [-3.46, 5.18, 9.21], [3.96, 7.07, 9.39], [1.75, 8.23, 9.41], [-2.04, 3.61, 9.65], [0.14, 4.63, 10.21], [-0.54, 1.25, 10.57], [3.21, 6.73, 11.75], [-1.87, 2.8, 11.99], [-4.08, 3.97, 12.0], [-1.18, 5.17, 12.23], [1.0, 6.21, 12.8], [0.31, 2.82, 13.17], [-2.6, 2.49, 14.36], [-1.0, 4.38, 14.58], [-3.19, 5.57, 14.57], [-1.2, 0.93, 14.85], [1.85, 7.79, 15.41], [-4.61, 4.38, 15.67], [-1.72, 4.07, 16.98], [5.65, 5.97, 17.16], [3.49, 7.19, 17.31], [-0.34, 2.46, 17.46], [-3.96, 3.61, 17.83], [1.99, 5.87, 18.24], [-6.56, 5.51, 31.74], [-4.42, 3.31, 31.49], [-4.37, 6.6, 31.1], [0.04, 8.39, 29.26], [-6.55, 5.88, 28.61], [-4.44, 3.37, 28.28], [-4.4, 4.97, 26.37], [0.02, 8.29, 25.9], [-6.56, 5.76, 25.43], [2.17, 7.51, 23.69], [-4.32, 4.9, 23.2], [-0.02, 8.16, 22.65], [-6.62, 4.4, 21.27], [2.1, 7.53, 20.41], [-4.47, 4.77, 20.18], [-4.25, 11.35, 31.74], [-2.11, 9.14, 31.49], [-8.72, 6.6, 31.1], [-4.3, 8.39, 29.26], [6.49, 5.88, 28.61], [-2.12, 9.2, 28.28], [-8.75, 4.97, 26.37], [-4.32, 8.29, 25.9], [6.47, 5.76, 25.43], [-2.2, 7.46, 23.62], [-8.88, 4.88, 23.18], [-4.35, 8.11, 22.55], [-4.33, 9.62, 20.57], [-2.07, 7.26, 20.25], [-2.08, 10.44, 20.09], [2.13, 5.51, 31.74], [-6.45, 9.14, 31.49], [4.32, 6.6, 31.1], [2.07, 2.56, 29.26], [2.14, 5.88, 28.61], [-6.47, 9.2, 28.28], [4.29, 4.97, 26.37], [2.05, 2.45, 25.9], [2.13, 5.76, 25.43], [-6.53, 7.32, 23.47], [4.28, 4.84, 22.89], [2.07, 2.41, 22.59], [2.16, 4.02, 20.53], [-6.5, 7.34, 20.0], [4.44, 5.05, 19.57], [-2.22, 5.51, 31.74], [-0.08, 3.31, 31.49], [-0.03, 6.6, 31.1], [-2.28, 2.56, 29.26], [-2.2, 5.88, 28.61], [-0.09, 3.37, 28.28], [-0.06, 4.97, 26.37], [-2.29, 2.45, 25.9], [-2.22, 5.76, 25.43], [-0.13, 1.69, 23.65], [-0.02, 4.92, 22.98], [-2.3, 2.28, 22.59], [-2.24, 3.86, 20.61], [-0.15, 1.57, 20.34], [-0.08, 4.84, 19.61]], "relaxed_positions_A": [[-3.42, 9.42, 6.66], [-8.57, 5.48, 7.03], [1.0, 6.7, 6.85], [-1.94, 7.83, 6.95], [0.21, 8.87, 7.68], [-6.3, 5.47, 7.84], [-9.25, 5.18, 9.21], [-1.83, 7.07, 9.39], [-4.05, 8.23, 9.41], [-1.18, 9.44, 9.65], [-5.65, 4.63, 10.21], [0.33, 7.08, 10.57], [-2.59, 6.73, 11.75], [-1.0, 8.63, 11.99], [-3.21, 9.8, 12.0], [-6.97, 5.17, 12.23], [-4.79, 6.21, 12.8], [1.19, 8.65, 13.17], [-1.72, 8.33, 14.37], [-6.79, 4.38, 14.57], [-8.98, 5.58, 14.61], [-0.33, 6.77, 14.86], [-3.92, 7.81, 15.4], [-3.74, 10.28, 15.76], [-0.8, 9.91, 17.05], [-0.11, 6.02, 17.19], [-2.3, 7.23, 17.34], [0.6, 8.34, 17.59], [-3.11, 9.46, 17.91], [-3.93, 6.0, 18.34], [1.51, 3.59, 6.66], [3.01, 5.48, 7.03], [-4.79, 6.7, 6.85], [-7.74, 7.83, 6.95], [-5.58, 8.87, 7.68], [5.29, 5.47, 7.84], [2.34, 5.18, 9.21], [-7.62, 7.07, 9.39], [0.88, 2.4, 9.41], [3.75, 3.61, 9.65], [-4.78, 10.47, 10.21], [-5.46, 7.08, 10.57], [-8.38, 6.73, 11.75], [-6.79, 8.63, 11.99], [1.72, 3.97, 12.0], [4.61, 5.17, 12.23], [0.13, 0.38, 12.8], [-4.61, 8.66, 13.18], [-7.52, 8.35, 14.36], [4.8, 4.4, 14.58], [2.6, 5.58, 14.61], [-6.12, 6.78, 14.82], [0.99, 1.98, 15.42], [1.18, 4.43, 15.76], [4.09, 4.08, 17.05], [-5.91, 6.02, 17.05], [-8.03, 7.19, 17.33], [-5.22, 8.33, 17.43], [1.83, 3.6, 17.93], [-9.51, 5.94, 18.28], [-4.29, 3.59, 6.66], [-2.78, 5.48, 7.03], [0.13, 0.86, 6.85], [-2.81, 1.99, 6.95], [-0.66, 3.04, 7.68], [-0.5, 5.47, 7.84], [-3.46, 5.18, 9.21], [3.96, 7.07, 9.39], [1.75, 8.23, 9.41], [-2.04, 3.61, 9.65], [0.14, 4.63, 10.21], [-0.54, 1.25, 10.57], [3.21, 6.73, 11.75], [-1.87, 2.8, 11.99], [-4.08, 3.97, 12.0], [-1.18, 5.17, 12.23], [1.0, 6.21, 12.8], [0.32, 2.82, 13.19], [-2.59, 2.5, 14.36], [-0.99, 4.4, 14.58], [-3.18, 5.58, 14.6], [-1.18, 0.94, 14.87], [1.85, 7.8, 15.43], [-4.59, 4.4, 15.7], [-1.7, 4.1, 17.02], [5.69, 6.01, 17.19], [3.52, 7.25, 17.34], [-0.31, 2.5, 17.51], [-3.93, 3.66, 17.87], [2.05, 5.91, 18.19], [-6.51, 5.64, 31.86], [-4.37, 3.44, 31.61], [-4.33, 6.73, 31.22], [0.09, 8.52, 29.37], [-6.5, 6.0, 28.73], [-4.39, 3.49, 28.39], [-4.35, 5.1, 26.49], [0.07, 8.41, 26.01], [-6.51, 5.89, 25.54], [2.24, 7.53, 23.72], [-4.3, 4.94, 23.27], [0.04, 8.2, 22.71], [-6.56, 4.34, 21.26], [2.17, 7.5, 20.44], [-4.37, 4.81, 20.25], [-4.2, 11.47, 31.86], [-2.06, 9.27, 31.61], [-8.67, 6.73, 31.22], [-4.26, 8.52, 29.37], [6.54, 6.0, 28.73], [-2.07, 9.32, 28.39], [-8.7, 5.1, 26.49], [-4.27, 8.41, 26.01], [6.52, 5.89, 25.54], [-2.14, 7.52, 23.69], [-8.81, 4.95, 23.23], [-4.28, 8.19, 22.64], [-4.27, 9.75, 20.7], [-2.05, 7.31, 20.29], [-2.02, 10.54, 20.11], [2.18, 5.64, 31.86], [-6.4, 9.27, 31.61], [4.36, 6.73, 31.22], [2.12, 2.68, 29.37], [2.19, 6.0, 28.73], [-6.42, 9.32, 28.39], [4.34, 5.1, 26.49], [2.1, 2.58, 26.01], [2.18, 5.89, 25.54], [-6.48, 7.39, 23.55], [4.33, 4.92, 23.02], [2.09, 2.39, 22.62], [2.21, 4.07, 20.66], [-6.49, 7.4, 20.09], [4.44, 5.11, 19.68], [-2.17, 5.64, 31.86], [-0.03, 3.44, 31.61], [0.02, 6.73, 31.22], [-2.23, 2.68, 29.37], [-2.15, 6.0, 28.73], [-0.04, 3.49, 28.39], [-0.01, 5.1, 26.49], [-2.25, 2.58, 26.01], [-2.17, 5.89, 25.54], [-0.08, 1.72, 23.72], [0.02, 4.97, 23.06], [-2.23, 2.39, 22.7], [-2.14, 3.94, 20.72], [-0.09, 1.56, 20.38], [0.02, 4.96, 19.72]], "largest_force_eV_per_A": 0.023}, "run_times": ["structure search with the learned potential PET-MAD and D3 (150 atoms): 293 s on 16 vCPUs (AMD EPYC).", "r²SCAN+rVV10 relaxation of a slab in our DFT code, 3 runs (60 to 150 atoms): 88 to 784 s each on 16 vCPUs (Intel Xeon).", "r²SCAN+rVV10 single point of a slab in our DFT code (150 atoms): 281 s on 60 vCPUs (Intel Xeon).", "r²SCAN+rVV10 single point of a slab in our DFT code, 2 runs (60 to 90 atoms): 116 to 120 s each on 16 vCPUs (Intel Xeon)."]}